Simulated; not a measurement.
{"formula": "LaIrIn5", "space_group": "P4/mmm", "property": "vacancy", "of": {"defect": "In vacancy", "site": ["In", "4i", 0, 0.5, 0.3075], "charge": 0}, "method": {"name": "r²SCAN supercell, relaxed in a fixed cell", "program": "dft", "known_error": "In 25 pure metals the vacancy's energy was 0.3 eV from the measured one on average and up to 1.1 eV off; no alloy or metallic compound was checked, and of magnetic compounds only two oxides, whose O vacancies were 0.3 and 0.9 eV too high."}, "notes": ["It is in a supercell of 56 atoms that repeats every 12.1 Å.", "In the compound the chemical potential of In is at most its element's, and wherever it is lower, the vacancy costs less by as much.", "An element's sites are numbered in the order in which the structure lists them.", "The values leave out spin–orbit coupling."], "values": {"formation_energy_with_its_atom_put_in_its_element_eV": 1.2, "the_same_with_no_atom_moved_eV": 1.87, "element_as": "tetragonal In (space group I4/mmm)", "change_of_net_moment_muB": 0.0}, "structure": {"cell": {"a": 4.718, "c": 7.62}, "sites": [["La", "1a", 0, 0, 0], ["Ir", "1b", 0, 0, 0.5], ["In", "1c", 0.5, 0.5, 0], ["In", "4i", 0, 0.5, 0.3075]], "relaxed_in": "r²SCAN", "starting_structure": "a calculated one from the Materials Project"}, "ground_state": {"method": "r²SCAN", "program": "dft", "energy_above_hull_meV_per_atom": 0, "magnetic_order": "none"}, "notes_on_the_results": {"notes": ["Of the sites that DFT relaxed, the cheapest is In2. The energy with no atom moved is rough, since it adds the gain by relaxing as found on the relaxation's coarser k-points.", "Relaxing moves the nearest atoms: 2 Ir by 0.17 Å outwards; 3 In by 0.01 to 1.47 Å inwards; 2 La by 0.03 Å inwards.", "The final run's finer k-points lowered the vacancy's energy by 0.12 eV, which is included. A learned potential (PET-OMat) gave DFT its first guesses, and found no other low minimum by pushing the atoms around this vacancy. From the undistorted crystal, DFT reached the same energy. Also relaxed: In1, 0.22 eV higher (its largest move is In's 0.08 Å). That comparison is only on the relaxation's coarser k-points."]}, "run_times": {"this_property": ["The learned potential PET-OMat, relaxations of a supercell with a vacancy (55 atoms, 2 defect positions): 27 s on 16 vCPUs (Intel Xeon).", "r²SCAN relaxation in a fixed cell, 4 runs (16 k-points): from 28 s (55 atoms, 5 steps) to 1.7 min (55 atoms, 8 steps) on 16 vCPUs (Intel Xeon), summing to 5.0 min.", "r²SCAN single point, 9 runs (55 atoms): from 20 s (16 k-points, spin-polarised) to 3.9 min (5×5×5 k-mesh) on 16 vCPUs, summing to 14 min.", "r²SCAN single point, 2 runs (7 atoms): 4 s (128 k-points) and 10 s (1,000 k-points) on 4 vCPUs (AMD EPYC).", "Together these used 5.2 vCPU-hours.", "Its runs, timed or not, include those on the perfect crystal, but not any shared ones behind its element's energy."]}}